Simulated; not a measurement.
{"formula": "Na3MnF6", "space_group": "P2_1/c", "property": "electric field gradients and quadrupole couplings", "method": {"name": "r²SCAN+U (U = 1.7 eV on Mn)", "program": "dft", "known_error": "In our tests on 74 crystals, none a known magnet or with a U, 83 quadrupole couplings lay typically 10% from the measured ones, but small ones can be far off, and in four salts with nearly degenerate d orbitals Fe's Mössbauer splittings were mostly 1.6 to 3 times too large."}, "notes": ["The gradients are for atoms at rest. Vzz is the tensor's principal value of largest size. A coupling is the size of eQVzz/h, for the isotope's tabulated quadrupole moment Q (Stone, IAEA, INDC(NDS)-0833, 2021). A site's number counts its element's sites in the structure's order.", "The gradients are those of the magnetic state, whose order, uneven filling of the orbitals or slight distortion can give a site a gradient or an asymmetry that the structure's symmetry forbids. Where it makes a site's atoms differ, the largest is given. An NQR line leaves out the hyperfine field of that order, which would split it.", "The remaining notes are on the crystal's structure and ground state.", "In our tests on five chlorides and bromides, the gap in r²SCAN with a U was up to 1.5 eV too narrow. We have tested no fluoride, whose gap may be several eV too narrow.", "r²SCAN+U can choose the wrong magnetic order, or give one to a crystal that really has none."], "caution": "The crystal's structure or ground state is in some doubt; see the notes after the results.", "structure": {"cell": {"a": 5.409, "b": 5.65, "c": 9.596, "beta": 122.46}, "sites": [["Na", "2a", 0, 0, 0], ["Na", "4e", 0.2669, 0.0608, 0.7528], ["Mn", "2d", 0.5, 0, 0.5], ["F", "4e", 0.1391, 0.0599, 0.2628], ["F", "4e", 0.2816, 0.6754, 0.0609], ["F", "4e", 0.4034, 0.2217, 0.0694]], "relaxed_in": "r²SCAN+U (U = 1.7 eV on Mn)", "starting_structure": "a measured one from the Crystallography Open Database"}, "values": {"sites": {"Na1": {"Vzz_1e21_V_per_m2": -0.76, "asymmetry": 0.38, "Vzz_axis": "towards a neighbouring F", "isotope": "23Na", "quadrupole_coupling_size_MHz": 1.9, "highest_NQR_line_MHz": 0.974}, "Na2": {"Vzz_1e21_V_per_m2": 1.01, "asymmetry": 0.71, "Vzz_axis": "at 85° to its shortest bond (to F)", "isotope": "23Na", "quadrupole_coupling_size_MHz": 2.55, "highest_NQR_line_MHz": 1.38}, "Mn": {"Vzz_1e21_V_per_m2": -9.46, "asymmetry": 0.28, "isotope": "55Mn", "quadrupole_coupling_size_MHz": 75.5, "highest_NQR_line_MHz": 22.3}, "F1": {"Vzz_1e21_V_per_m2": 4.02, "asymmetry": 0.22}, "F2": {"Vzz_1e21_V_per_m2": 9.4, "asymmetry": 0.07}, "F3": {"Vzz_1e21_V_per_m2": 8.85, "asymmetry": 0.04}}}, "ground_state": {"method": "r²SCAN+U", "program": "dft", "energy_above_hull_meV_per_atom": 0, "magnetic_order": "ferromagnetic", "kind_of_order_is_decided_in_this_method": false}, "notes_on_the_results": {"notes": ["The remaining notes are on the crystal's structure and ground state.", "The magnetic order is undecided, since the lowest states are too close to rank with confidence.", "The electrons with a U may settle in several states, and this is the lowest that a search found in this cell."]}, "run_times": {"this_property": ["r²SCAN+U single point with electric field gradients (20 atoms, 168 k-points, spin-polarised): 42 s on 16 vCPUs (AMD EPYC)."]}}